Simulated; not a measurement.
{"property": "migration barrier of a dopant or an impurity", "host": "CdTe", "host_structure": "zinc-blende", "guest": "Co", "defect": "interstitial Co", "charge": 1, "unpaired_electrons": 2, "choice_of_charge": "A rough first look in r²SCAN tried the charges +3, +2, +1 and 0, and set aside +3, for which it had no lowest form that held its carriers. This one was taken as the lowest of the rest over part of the gap. It needn't be the stable one at a given Fermi level.", "definition": "The highest point of the lowest path that was found on which the guest can travel without end in at least one direction, counted from the defect's lowest form (a form is a relaxed local minimum), at a fixed charge and spin. As for diffusion in equilibrium, the path needn't pass through that form, though a guest that starts there has to get out of it first. The guest may take a host atom's site while that atom stays beside it (within 3.3 Å for the lowest form, unless the path has a lower one, and about 4.7 Å on the way, or 0.3 Å more in the larger cell). It leaves out the energy to form the defect, and any trapping at others.", "method": "Plane-wave PAW DFT in our DFT code, on the host's r²SCAN lattice, with the supercell fixed and all atoms free. Forms were relaxed from many starts and joined by climbing-image elastic bands, in r²SCAN at 420 eV, in 64 sites with 2×2×2 k-points. The search then went on from its low forms and hops in 128 sites with one mean-value k-point. In all it took 64 relaxations and 18 bands in r²SCAN. r²SCAN's barrier is from single points on the deciding structures, at 520 eV with 2×2×2 k-points. HSE06's adds to each of those the change from r²SCAN to HSE06 in the 64-site cell, where both relaxed the forms and the bands. HSE06 had no search of its own. The number of unpaired electrons was held, and a path on which it changes could be lower. A charged cell has a uniform background, and no correction, which would nearly cancel in a barrier. There is no zero-point, thermal, spin–orbit or added dispersion term.", "known_errors": "Against measured barriers of interstitials, r²SCAN missed 13 in covalent semiconductors, mostly silicon, by 0.11 eV on average (at worst 0.75 too low); 5 of H, Li and He in TiO₂, SnO₂ and In₂O₃ by 0.42 eV on average (at worst 1.15 too low); and 10 loosely measured ones, most in nitrides, by 0.43 eV on average (at worst 1.15 too low). HSE06 did about as well. None was of a halogen or in HfO₂, ZrO₂ or Al₂O₃, and a measured barrier can include trapping or be along a harder direction. The search can miss a lower form or path. A second one, with other random starts and twice the effort, moved 3 of 97 barriers by over 0.1 eV. VASP, on the same structures, came within 0.02 eV of 18 r²SCAN barriers of closed-shell defects in hosts with a gap, on average, and 0.11 at worst.", "doubts": ["Some of these results are doubtful; see the notes after them."], "migration_barrier_eV": {"r2SCAN": 0.23, "HSE06": null}, "r2SCAN_barrier_is_for_travel": "in all three dimensions", "why_null": {"HSE06": "The runs for its lowest form or its highest saddle gave no result."}, "directions": {"about": "These are r²SCAN's as relaxed, and those by extent count from form A. Directions and planes are in the conventional cell, and stand for their equivalents, which together may span more dimensions than one path does. All but the lowest had a lighter search, and so are upper bounds.", "r2SCAN_barriers_by_extent_of_travel_eV": {"in all three dimensions": 0.22}}, "path": {"about": "Structures and energies here are r²SCAN's as relaxed, before the final single points, and energies count from form A. A letter stands for all of a form's copies by symmetry, and a hop may be taken either way. Up to five of the lowest forms are listed, with those on the path. Other atoms than those named may lie well off their sites.", "forms": {"A": {"r2SCAN_energy_eV": 0.0, "is": "Co between the sites. Nearest to the guest are 3 Te at 2.66 to 2.68 Å and 3 Cd at 2.94 to 2.96 Å."}, "B": {"r2SCAN_energy_eV": 0.12, "is": "Co between the sites. Nearest to the guest are 1 Cd at 2.52 Å and 3 Te at 2.68 to 2.70 Å."}, "C": {"r2SCAN_energy_eV": 0.12, "is": "Co on a site of Cd, with a displaced Cd atom 2.6 Å from it. Nearest to the guest are 1 Cd at 2.64 Å and 4 Te at 2.66 to 2.68 Å."}}, "hops": [{"hop": 1, "between": ["A", "B"], "largest_moves": "Co by 1.9 Å", "r2SCAN_energies_along_it_eV": [-0.01, 0.01, 0.15, 0.22, 0.17, 0.12], "is_the_highest": true, "its_moments_or_occupations_change_on_the_way": true}, {"hop": 2, "between": ["A", "A"], "largest_moves": "Co by 1.4 Å", "r2SCAN_energies_along_it_eV": [-0.01, 0.02, 0.06, 0.05, 0.01]}], "a_sequence_of_hops_that_repeats": [1, 1, 2], "at_the_highest_saddle": "Nearest to the guest are 1 Cd at 2.69 Å, 2 Te at 2.74 Å, 2 Cd at 3.01 Å and 1 Te at 3.09 Å."}, "r2SCAN_as_relaxed_by_sites_in_the_supercell_eV": {"64": 0.22, "128": 0.22, "64, for the larger cell's form and saddle": 0.22}, "structures": {"about": "The cells are the host's r²SCAN ones. The atoms are those within 4.5 Å of the guest, in Å from it, as r²SCAN relaxed them. The saddle needn't lie beside the lowest form.", "space_group": "F-43m (216)", "conventional_cell_ang": [[6.557, 0.0, 0.0], [0.0, 6.557, 0.0], [0.0, 0.0, 6.557]], "supercell_ang": [[0.0, 13.115, 13.115], [13.115, 0.0, 13.115], [13.115, 13.115, 0.0]], "lowest_form": ["Co 0.00 0.00 0.00", "Te -2.15 -1.10 1.10", "Te 1.12 2.17 1.10", "Te 1.12 -1.10 -2.18", "Cd -0.47 0.50 2.86", "Cd -0.47 -2.86 -0.51", "Cd 2.87 0.50 -0.50", "Te -2.14 2.17 -2.17", "Cd -3.83 0.55 -0.56", "Cd -0.53 3.85 -0.56", "Cd -0.53 0.55 -3.85"], "highest_saddle": ["Co 0.00 0.00 0.00", "Cd 1.29 -1.98 1.28", "Te -0.52 -0.12 2.69", "Te 2.69 -0.13 -0.52", "Cd -2.31 1.54 1.16", "Cd 1.17 1.54 -2.32", "Te -0.50 3.01 -0.50", "Te -0.50 -3.32 -0.50", "Cd -2.17 -1.73 -2.18", "Te -0.53 -0.13 -3.84", "Te -3.84 -0.13 -0.53"]}, "notes_on_the_results": {"doubts": ["The search reached its limit of time before it had tried every likely hop, so a lower path is likelier than usual."]}, "warnings_in_any_run_including_those_set_aside": {"cutoff_below_recommended": "The cutoff of 420 eV is below the recommended 500 eV.", "changed_orbitals": "An atom's p, d or f electrons moved to other orbitals or atoms between two SCF runs.", "neb_electronic_states": "The barrier may be based on energies from two different electronic states.", "neb_end_point": "The last end point is roughly 0.005 eV above its minimum, with a residual force of 0.0348 eV/Å, so the barrier from this end point is underestimated."}, "run_times": ["a first look at one charge, with several r²SCAN relaxations side by side, in our DFT code (65 atoms): 6,443 s on 16 vCPUs (AMD EPYC).", "a stretch of the search, which is many r²SCAN relaxations and elastic bands, in our DFT code, 7 runs (65 to 129 atoms): 1,997 to 8,039 s each on 32 vCPUs (AMD EPYC).", "r²SCAN single point, in our DFT code, 4 runs (65 atoms): 87 to 276 s each on 16 vCPUs (AMD EPYC).", "r²SCAN single point, at the higher cutoff and on the finer mesh, in our DFT code, 4 runs (129 atoms): 555 to 1,000 s each on 16 vCPUs (AMD EPYC).", "r²SCAN single point, at the higher cutoff and on the finer mesh, in our DFT code, 3 runs (129 atoms): 683 to 820 s each on 32 vCPUs (AMD EPYC).", "relaxations in r²SCAN and then in HSE06, in our DFT code, 4 runs (65 atoms): 815 to 1,794 s each on 32 vCPUs (AMD EPYC, Intel Xeon).", "elastic bands in r²SCAN and then in HSE06, with their ends' relaxations, in our DFT code, 2 runs (65 atoms): 3,663 to 5,515 s each on 32 vCPUs (AMD EPYC, Intel Xeon)."]}